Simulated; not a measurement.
{"film": "amorphous Ga–Zn oxide (Ga:Zn = 1:2)", "defect": "an oxygen vacancy", "method": "Plane-wave PAW DFT in VASP 6.6.1, with the potentials In_d, Ga_d_GW, Zn, O and H, at 450 eV, in a periodic amorphous cell of about 72 metal atoms, made self-consistent at the one k-point (¼, ¼, ¼). Each run begins with a rough one in PBEsol, which in a charged cell gives a BRMIX warning, as it starts from neutral atoms. Every run is a single point at a structure that r²SCAN relaxed in our DFT code, in a cell that a learned potential had quenched. A defect's structure is a minimum from a search about one site. It needn't be the lowest there, nor its charge the stable one. The cell has one defect for about 100 O, and a uniform background cancels any charge. Its O are matched to the perfect film's by the least movement, which also names any vacant site, and a distance from the defect is from the nearest of that site and its H. r²SCAN and LAK are meta-GGAs, and HSE06 is a screened hybrid. A shift is a core electron's binding energy, as XPS sees it, less its element's mean in the perfect cell. An initial-state shift has no hole, and is that of the depth of r²SCAN's 1s level, for the metals too. A shift with the hole comes from the cost in total energy of taking an electron from one atom's O 1s, In 3d, Ga 2p or Zn 2p shell and out of the cell, while the valence electrons relax, without spin, and the atoms and the other core electrons are held. That cost less the 1s level's depth is set against its mean over eight O, or two atoms of that metal, drawn at random from the perfect cell, and the difference is added to the initial-state shift. A defect's cell is aligned with the perfect one on the levels of the half of the atoms that lie furthest from the defect. The atoms described are any hydroxyl's O, the nearest metal to any H on metal and, where electrons are trapped, the nearby metal or pair of metals whose spheres gain most s electrons in r²SCAN. Beside an H, those must also match the metals that hold the electrons in our DFT code. If that leaves no O or no metal, the most changed one is added, which is that within 4 Å whose 1s level the defect moves most, up or down. In, Ga and Zn count as bonded to O within 2.65, 2.35 and 2.5 Å, and to H within 2.45, 2.2 and 2.25, and H to O within 1.3.", "film's_making": "The film is modelled by 7 cubic, periodic and stoichiometric cells of 156 atoms, with no surface and no hydrogen of their own. A learned potential cooled each from a melt, at 30 K/ps from 1,900 to 700 K, at no pressure. Most compositions were cooled more slowly, but those like this one then tend to crystallise. 1 more of this film's cells was dropped for beginning to crystallise. r²SCAN relaxed the cells to zero pressure, though a cube keeps a shear stress of about 1 GPa, and aged them: it put a vacancy (neutral, and +2) or a proton at each O, or a hydride beside each metal atom, relaxed, undid that and relaxed again, and kept any form that was over 0.04 eV lower with no O–O or metal–metal bond. A wider search can still find lower ones. A sputtered or ALD film isn't made so, and its structure may differ.", "known_errors": "An initial-state shift can have the wrong sign beside a defect: in our first 450 or so defects, r²SCAN's hole added 0.4 to 1.0 eV at a hydroxyl, and took 0.3 to 1.0 eV from a metal with trapped electrons, 0.2 ± 0.1 from a hydride's metal and 0.1 ± 0.2 from an O beside a vacancy. Beside a charged defect that was alone, with no free carriers, the shifts would be roughly 0.2 eV higher for each positive charge and lower for each negative one, which can be 100% of them, and that isn't added. The few drawn atoms leave the zero of the shifts with a hole unsure by about 0.04 eV, or 8% of a shift of 0.5 eV. In five defects' cells, a cutoff of 600 eV or four k-points moved r²SCAN's shifts by at most 0.01 eV, or 2% of their mean size. Between gases, such shifts were within about 5% of those of PySCF with all electrons, though each metal had only two or three gases. No larger cell was tried, and no second code has repeated a film.", "lab_check": "Against hydroxyls' measured O 1s shifts in eight crystalline hydroxides and oxyhydroxides, r²SCAN's were 14% (0.16 eV) off on average, mostly too small, which passes our bar of 25%. LAK's and HSE06's were 12% off. In amorphous InGaZnO₄, ZnGa₂O₄ and ZnAl₂O₄, seven separations of O 1s from a metal's line, less the same in that metal's own oxide, were 92% (0.23 eV) off in r²SCAN, which misses that bar, though the sources themselves scatter by 0.1 to 0.3 eV. The shifts of metal–metal bonds in GaSe and InSe had the right sign and were 33% too small, but are too few for a test. No shift at a vacancy or a hydride was checked.", "series": "XPS shifts: oxygen vacancies in amorphous Ga–Zn oxide (Ga:Zn = 1:2)", "cell": {"name": "cell 6, site 73", "atoms_with_no_defect": "Ga24 Zn48 O84", "side_Å": 12.54, "film's_density_g/cm³": 5.14}, "charge": "0", "metals_about_the_vacant_site_in_the_perfect_film": "GaZn2", "atoms_within_4_Å_of_the_defect_or_described_below,_by_their_numbers_in_this_cell,_xyz_in_Å": "the vacant site: 0.00 0.00 0.00; Zn 46: 1.47 -0.44 0.28; Zn 50: -0.32 0.88 -1.28; Ga 17: -1.12 -0.56 1.03; O 105: -2.63 -1.00 0.06; O 138: -1.70 0.84 2.14; O 99: 1.08 2.05 -1.83; O 76: -1.44 2.52 -0.65; O 95: -1.28 0.09 -2.76; O 147: -1.00 -1.98 2.18; O 148: 2.83 1.08 1.05; O 121: 2.14 -1.64 1.91; Zn 44: -2.66 -0.86 -1.83; Zn 66: -1.62 2.64 1.29; O 77: 3.10 -1.28 -0.52; Zn 53: 0.00 1.39 3.19; Zn 47: 0.29 3.48 -0.64; O 143: 0.06 2.97 2.19; Zn 58: 0.73 -2.50 2.89; Zn 41: 2.91 -0.10 2.70", "atoms": [{"line": "O 1s of atom 121", "is": "the most changed O within 4 Å", "neighbours_(and_how_many_O_each_metal_has)": "Zn at 1.89 Å (4 O), Zn at 1.92 Å (4 O), Zn at 2.00 Å (4 O), Zn at 2.13 Å (3 O)", "from_the_defect_Å": 3.31, "in_the_perfect_film": "Zn at 1.86 Å (4 O), Zn at 1.88 Å (4 O), Zn at 1.91 Å (4 O)", "moved_from_there_Å": 0.68, "initial-state_shift_in_r²SCAN_eV": 0.05, "of_which_the_change_from_the_perfect_film_eV": 0.73, "shift_with_the_hole_eV": {"r²SCAN": -0.16, "LAK": -0.19, "HSE06": -0.2}}, {"line": "Zn 2p of atom 46", "is": "a metal with a share of the trapped electrons", "neighbours": "O at 2.00, 2.13 and 2.19 Å; nearest metal Ga at 2.70 Å", "from_the_defect_Å": 1.56, "in_the_perfect_film": "O at 1.92, 1.99, 2.01 and 2.11 Å; nearest metal Zn at 2.75 Å", "moved_from_there_Å": 1.01, "s_electrons_gained_in_r²SCAN": 0.07, "initial-state_shift_in_r²SCAN_eV": 1.16, "of_which_the_change_from_the_perfect_film_eV": 1.26, "shift_with_the_hole_eV": {"r²SCAN": 0.54, "LAK": 0.54, "HSE06": 0.51}}, {"line": "Ga 2p of atom 17", "is": "a metal with a share of the trapped electrons", "neighbours": "O at 1.83, 1.85 and 1.88 Å; nearest metal Zn at 2.70 Å", "from_the_defect_Å": 1.62, "in_the_perfect_film": "O at 1.80, 1.82, 1.83 and 1.88 Å; nearest metal Zn at 3.10 Å", "moved_from_there_Å": 0.21, "s_electrons_gained_in_r²SCAN": 0.05, "initial-state_shift_in_r²SCAN_eV": -0.11, "of_which_the_change_from_the_perfect_film_eV": 0.66, "shift_with_the_hole_eV": {"r²SCAN": -0.57, "LAK": -0.59, "HSE06": -0.61}}], "other_atoms_within_4_Å": {"columns": "the atom (and its neighbours), its distance from the defect in Å, its initial-state shift in r²SCAN, and the change in that from the perfect film, in eV", "rows": ["Zn 50 (3 O, was 4 O) 1.58 0.55 0.91", "O 105 (GaZn2) 2.82 -0.11 0.10", "O 138 (GaZn3) 2.86 -0.18 -0.17", "O 99 (GaZn2) 2.95 -0.71 -0.22", "O 76 (Zn4) 2.97 -0.01 -0.25", "O 95 (GaZn2) 3.04 0.03 -0.07", "O 147 (GaZn2) 3.11 -0.63 -0.02", "O 148 (GaZn3) 3.21 0.20 -0.09", "Zn 44 (4 O) 3.34 -0.22 0.00", "Zn 66 (4 O) 3.36 -0.52 -0.37", "O 77 (Zn4) 3.39 -0.17 -0.14", "Zn 53 (4 O) 3.48 0.08 -0.28", "Zn 47 (4 O) 3.55 -0.15 -0.61", "O 143 (Zn3, was Zn4) 3.69 -0.94 -0.51", "Zn 58 (4 O) 3.89 -0.46 0.10", "Zn 41 (4 O) 3.97 0.25 0.42"]}, "initial-state_shifts_in_r²SCAN_of_the_cell's_83_O": {"mean_change_from_the_perfect_film_of_the_10_within_4_Å_eV": -0.06, "greatest_eV": {"here": 0.86, "at_the_same_sites_in_the_perfect_film": 0.89}, "number_over_+0.8_eV": {"here": 1, "at_the_same_sites_in_the_perfect_film": 1}}, "mean_seconds_for_one_hole_on_16_vCPUs,_with_the_last_two_starting_from_r²SCAN's_orbitals": {"the start in PBEsol": 281, "r²SCAN": 294, "LAK": 300, "HSE06": 2344}, "run_times": ["r²SCAN ground state, with core levels and field gradients, in VASP, 2 runs (155 to 156 atoms): 465 to 522 s each on 16 vCPUs (AMD EPYC, Intel Xeon).", "single points with a core hole in r²SCAN, then LAK, then HSE06, in VASP, 3 runs (155 atoms): 2,690 to 4,186 s each on 16 vCPUs (AMD EPYC, Intel Xeon).", "LAK ground state, with core levels and field gradients, in VASP (155 atoms): 524 s on 16 vCPUs (AMD EPYC).", "HSE06 ground state, with core levels and field gradients, in VASP (155 atoms): 2,483 s on 16 vCPUs (Intel Xeon)."]}